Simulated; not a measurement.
{"formula": "BiScUO6", "space_group": "P-31c", "property": "core-level shift in X-ray photoemission", "of": {"line": "Bi 4f", "reference": "bismuth, in space group 166"}, "method": {"name": "r²SCAN without spin–orbit coupling, with a core electron taken out of one atom in a supercell of 54 atoms, and the valence electrons relaxed (ΔSCF). Our own script subtracts the reference crystal's result", "program": "VASP 6.6.1, with our DFT code and pydefect 0.10.1 for a charged supercell's images", "known_error": "In our tests on 16 lines of oxides with a gap, 11 shifts were 0.4 to 1.5 eV above the measured ones, by 1.1 on average, and the others, which were Ti's and those of the narrow-gap Bi₂O₂Se, were up to 0.8 below them."}, "notes": ["The hole leaves the supercell charged. The screening part includes a correction of +0.40 eV for its periodic images, with the electrons' permittivity of 5.1 to 5.7 that our DFT code gives in r²SCAN.", "Counted from the valence band's top, as the known error's measurements of such crystals are too, a shift tells as much of that top as of the atom's charge. Counted from the Fermi level, as most spectra are, the line would lie higher by up to that top's real distance from the conduction band. The top is r²SCAN's, whose error differs between kinds of state, so a small shift between two crystals with unlike tops may be the functional's.", "The f states of U are treated as ordinary bands, without spin–orbit coupling or a correction for their correlation. If they lie at the valence band's top, the energy, which is counted from there, is less sure than usual.", "A positive shift is a higher binding energy than the reference's. The initial-state part is from the level's depth in the ground state, and the screening part is positive where the hole is screened less well than in the reference. Satellites, vibrations and surfaces are left out.", "The level's depth is from the crystal's own cell, and the screening part from two runs of the supercell with the same settings, with the hole and without. There the hole's atom is a species of its own, and the others may have softer PAW files.", "The reference was calculated at its measured structure.", "The remaining notes are on the crystal's structure and ground state.", "Where empty 5f levels set the gap, that in r²SCAN can be far narrower than a hybrid functional's, and we haven't tested it against measurement.", "With spin–orbit coupling a gap in r²SCAN is usually too narrow, so it needn't be nearer the real one than the gap without."], "caution": "Some of these results are doubtful; see the notes after them.", "structure": {"cell": {"a": 5.587, "c": 9.634}, "sites": [["Bi", "2b", 0, 0, 0], ["Sc", "2c", "1/3", "2/3", 0.25], ["U", "2d", "2/3", "1/3", 0.25], ["O", "12i", 0.0039, 0.3583, 0.6384]], "relaxed_in": "r²SCAN", "starting_structure": "a calculated one from the Alexandria database"}, "values": {"binding_energy_from_the_valence_band_top_eV": 157.53, "binding_energy_shift_eV": 0.53, "initial_state_part_eV": -0.67, "screening_part_eV": 1.2, "counted_from": "the valence band's top", "reference_counted_from": "the Fermi level"}, "ground_state": {"method": "r²SCAN", "program": "our DFT code", "energy_above_hull_meV_per_atom": 57, "magnetic_order": "none"}, "notes_on_the_results": {"notes": ["In the supercell of the reference, bismuth, the hole raises the Fermi level by 0.3 eV, so these energies may all be too low by up to that much."]}, "run_times": {"this_property": ["Our DFT code, r²SCAN DFPT permittivity and Born charges with their ground state (18 atoms, 75 k-points, 144-point k-mesh for the field's response in a reduced basis): 3.8 min on 16 vCPUs (Intel Xeon).", "pydefect, image-charge correction: 1 s on 4 vCPUs (AMD EPYC).", "Its runs, timed or not, include those on its reference."]}}